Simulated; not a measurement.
{"formula": "Y4Rh3Bi8", "space_group": "P-4m2", "property": "orbital make-up of the electronic states", "method": {"name": "r²SCAN+rVV10, with Löwdin's projections of the states", "program": "our DFT code", "known_error": "In our tests on 61 crystals, our DFT code and VASP agreed within 0.05 eV on a centre and 1 point on a share nine times in ten, but another choice of orbitals often changes a share by 10 to 60% of itself, and typically moves a centre by 0.1 eV, or by 0.3 for an early metal's d and 0.7 for a metal's p."}, "notes": ["Our DFT code projects the states on free atoms' orbitals, made orthogonal by Löwdin's method, and our own script averages over energy, so counts and shares are approximate.", "A shell's centre is the mean energy of the middle 80% of its filled states, over all its element's atoms, and its marks are the means around their 10% and 90% points. Its count includes its share of the bonds, so a formally empty shell has one too.", "Energies are from the Fermi level, and states are counted down to −12 eV, or −17 for Y 4d, Bi 6s and Bi 6p. A shell may have gaps between its marks, so its centre is a mean and needn't be a level. Weight in a distant band can pull a mark far out, and the centre too.", "Densities of states are of both spins, and are converged to about 5%, except beside narrow peaks and in dips. Those at the Fermi level are averaged over about 0.1 eV, so beside a steep edge they take in its tail.", "The rest of the states lies in shells that aren't named, such as most elements' outer s, or in no orbital, as between the atoms. Most metals' empty p shells aren't projected on, so their neighbours' counts and shares take in part of that weight.", "The d shell of Y is wide enough to take in part of the neighbours' states, so its weight in the filled states and at the Fermi level can be too high.", "These states are calculated without spin–orbit coupling, which would split Bi 6p.", "The remaining notes are on the crystal's structure and ground state.", "The magnetic orders were compared without spin–orbit coupling, which is strong on Rh, and can change which is lowest."], "caution": "The crystal's structure or ground state is in some doubt; see the notes after the results.", "structure": {"cell": {"a": 4.546, "c": 18.744}, "sites": [["Y", "2g", 0, 0.5, 0.1147], ["Y", "2g", 0, 0.5, 0.6115], ["Rh", "1a", 0, 0, 0], ["Rh", "1b", 0.5, 0.5, 0], ["Rh", "1c", 0.5, 0.5, 0.5], ["Bi", "2e", 0, 0, 0.2521], ["Bi", "2f", 0.5, 0.5, 0.2518], ["Bi", "2g", 0, 0.5, 0.4264], ["Bi", "2g", 0, 0.5, 0.9171]], "relaxed_in": "r²SCAN+rVV10", "starting_structure": "a calculated one from the Alexandria database"}, "values": {"filled_shells": {"Y 4d": {"electrons_per_atom": 2.0, "centre_eV": -2.45, "lower_mark_eV": null, "upper_mark_eV": -0.4}, "Rh 4d": {"electrons_per_atom": 8.5, "centre_eV": -2.55, "lower_mark_eV": -4.2, "upper_mark_eV": -1.0}, "Bi 6s": {"electrons_per_atom": 1.7, "centre_eV": -11.13, "lower_mark_eV": -12.4, "upper_mark_eV": -6.6}, "Bi 6p": {"electrons_per_atom": 3.3, "centre_eV": -2.94, "lower_mark_eV": -5.4, "upper_mark_eV": -0.7}}, "states_at_the_fermi_level_per_eV_per_atom": 0.61, "mean_states_per_eV_per_atom_in_ranges_from_the_fermi_level": {"−1.5 to 0 eV": 0.62, "−0.3 to 0 eV": 0.58, "0 to 0.3 eV": 0.55, "0 to 1.5 eV": 0.44}, "shares_at_the_fermi_level_percent": {"Bi 6p": 40, "Rh 4d": 28, "Y 4d": 25, "Bi 6s": 2, "the rest": 4}, "states_at_the_fermi_level_per_eV_per_atom_of_its_element": {"Y 4d": 0.57, "Rh 4d": 0.86, "Bi 6s": 0.028, "Bi 6p": 0.46}}, "ground_state": {"method": "r²SCAN+rVV10", "program": "our DFT code", "energy_above_hull_meV_per_atom": 76, "magnetic_order": "ferromagnetic", "kind_of_order_is_decided_in_this_method": false}, "notes_on_the_results": {"notes": ["Part of Y 4d lies far down, among the s bands, which pull its lower mark down to −8.3 eV, so that isn't given as a value.", "Within 1.5 eV of the Fermi level the density of states, per eV and atom and averaged over about 0.1 eV, is highest (0.76) at the lower end of that range. Within 1.5 eV of the Fermi level it is lowest (0.25) at +1.30 eV.", "The remaining notes are on the crystal's structure and ground state.", "The magnetic order is undecided, since the lowest states are too close to rank with confidence. DFT often gives a metal weak moments that the real one lacks, so this one's may not be real."]}, "run_times": {"this_property": ["Our DFT code, r²SCAN+rVV10 single point with density of states (15 atoms, 192 k-points, 900-point k-mesh for the density of states, spin-polarised): 3.9 min on 16 vCPUs (Intel Xeon)."]}}